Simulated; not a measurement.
{"formula": "K4Au8Ga", "space_group": "C2/m", "property": "orbital make-up of the electronic states", "method": {"name": "r²SCAN, with Löwdin's projections of the states", "program": "our DFT code", "known_error": "In our tests on 61 crystals, our DFT code and VASP agreed within 0.05 eV on a centre and 1 point on a share nine times in ten, but another choice of orbitals often changes a share by 10 to 60% of itself, and typically moves a centre by 0.1 eV, or by 0.3 for an early metal's d and 0.7 for a metal's p."}, "notes": ["Our DFT code projects the states on free atoms' orbitals, made orthogonal by Löwdin's method, and our own script averages over energy, so counts and shares are approximate.", "A shell's centre is the mean energy of the middle 80% of its filled states, over all its element's atoms, and its marks are the means around their 10% and 90% points. Its count includes its share of the bonds, so a formally empty shell has one too.", "Energies are from the Fermi level, and states are counted down to −12 eV, or −17 for K 3p, Ga 4s and Ga 4p. A shell may have gaps between its marks, so its centre is a mean and needn't be a level. Weight in a distant band can pull a mark far out, and the centre too.", "Densities of states are of both spins, and are converged to about 5%, except beside narrow peaks and in dips. Those at the Fermi level are averaged over about 0.1 eV, so beside a steep edge they take in its tail.", "The empty d shell of K isn't projected on, though those of Ca, Sr and Ba are. So the other atoms' figures take in part of that weight, and can read up to about a fifth higher than they would beside one of those three.", "These states are calculated without spin–orbit coupling, which would split Au 5d."], "caution": "Some of these results are doubtful; see the notes after them.", "structure": {"cell": {"a": 21.019, "b": 5.691, "c": 11.018, "beta": 97.21}, "sites": [["K", "4i", 0.0144, 0, 0.3343], ["K", "4i", 0.2159, 0, 0.398], ["K", "4i", 0.2756, 0, 0.0928], ["K", "4i", 0.4533, 0, 0.1575], ["Au", "2a", 0, 0, 0], ["Au", "2d", 0, 0.5, 0.5], ["Au", "4i", 0.1243, 0, 0.9262], ["Au", "4i", 0.2908, 0, 0.7676], ["Au", "4i", 0.4008, 0, 0.6481], ["Au", "8j", 0.1023, 0.2501, 0.1321], ["Au", "8j", 0.1175, 0.2621, 0.5786], ["Ga", "4i", 0.1739, 0, 0.7363]], "relaxed_in": "r²SCAN", "starting_structure": "a calculated one from the Materials Project"}, "values": {"filled_shells": {"K 3p": {"electrons_per_atom": 6.0, "centre_eV": -15.06, "lower_mark_eV": -15.4, "upper_mark_eV": -14.8}, "Au 5d": {"electrons_per_atom": 9.8, "centre_eV": -4.3, "lower_mark_eV": -5.8, "upper_mark_eV": -3.0}, "Ga 4s": {"electrons_per_atom": 1.4, "centre_eV": -6.81, "lower_mark_eV": -8.5, "upper_mark_eV": -2.5}, "Ga 4p": {"electrons_per_atom": 2.6, "centre_eV": -2.65, "lower_mark_eV": -5.8, "upper_mark_eV": -0.7}}, "states_at_the_fermi_level_per_eV_per_atom": 0.23, "mean_states_per_eV_per_atom_in_ranges_from_the_fermi_level": {"−1.5 to 0 eV": 0.21, "−0.3 to 0 eV": 0.22, "0 to 0.3 eV": 0.19, "0 to 1.5 eV": 0.3}, "shares_at_the_fermi_level_percent": {"Au 5d": 17, "Ga 4p": 12, "Ga 4s": 2, "the rest": 69}, "states_at_the_fermi_level_per_eV_per_atom_of_its_element": {"Au 5d": 0.063, "Ga 4s": 0.057, "Ga 4p": 0.35}}, "ground_state": {"method": "r²SCAN", "program": "our DFT code", "energy_above_hull_meV_per_atom": 0, "magnetic_order": "none"}, "notes_on_the_results": {"notes": ["Within 1.5 eV of the Fermi level the density of states, per eV and atom and averaged over about 0.1 eV, is highest (0.38) at +0.95 eV. Within 1.5 eV of the Fermi level it is lowest (0.18) at +0.20 eV.", "The rest of the states lies in shells that aren't named, such as most elements' outer s, or in no orbital, as between the atoms. At the Fermi level it is so large that the named shells are a poor description. Most metals' empty p shells aren't projected on, so their neighbours' counts and shares take in part of that weight."]}, "run_times": {"this_property": ["Our DFT code, r²SCAN single point with density of states (26 atoms, 196 k-points, 864-point k-mesh for the density of states): 10 min on 16 vCPUs (AMD EPYC)."]}}